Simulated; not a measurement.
{"formula": "BaTi4O9", "space_group": "Pmmn", "property": "electric field gradients and quadrupole couplings", "method": {"name": "r²SCAN", "program": "dft", "known_error": "In our tests on 74 crystals, 83 quadrupole couplings of various elements lay typically 10% from the measured ones, and within 25% four times in five, though small ones can be far off."}, "notes": ["The gradients are for atoms at rest. Vzz is the tensor's principal value of largest size. A coupling is the size of eQVzz/h, for the isotope's tabulated quadrupole moment Q (Stone, IAEA, INDC(NDS)-0833, 2021). A site's number counts its element's sites in the structure's order.", "The remaining notes are on the crystal's structure and ground state.", "In a wide-gap oxide of Ti, V, Nb, Ta, Mo or W, the gap in r²SCAN is typically 0 to 15% below the measured edge of absorption, by our tests."], "caution": "Some of these results are doubtful; see the notes after them.", "structure": {"origin_choice": 2, "cell": {"a": 3.786, "b": 14.571, "c": 6.324}, "sites": [["Ba", "2a", 0.25, 0.25, 0.2117], ["Ti", "4e", 0.25, 0.538, 0.695], ["Ti", "4e", 0.25, 0.6284, 0.248], ["O", "2b", 0.25, 0.75, 0.1604], ["O", "4e", 0.25, 0.0104, 0.3485], ["O", "4e", 0.25, 0.0993, 0.7594], ["O", "4e", 0.25, 0.5957, 0.9378], ["O", "4e", 0.25, 0.6511, 0.543]], "relaxed_in": "r²SCAN", "starting_structure": "a calculated one from the Materials Project"}, "values": {"sites": {"Ba": {"Vzz_1e21_V_per_m2": -1.27, "asymmetry": 0.35, "isotope": "137Ba", "quadrupole_coupling_size_MHz": 7.24, "highest_NQR_line_MHz": 3.69}, "Ti1": {"Vzz_1e21_V_per_m2": -2.27, "asymmetry": 0.92, "Vzz_axis": "at 42° to its shortest bond (to O)", "isotope": "49Ti", "quadrupole_coupling_size_MHz": 13.6, "highest_NQR_line_MHz": 2.65}, "Ti2": {"Vzz_1e21_V_per_m2": 1.94, "asymmetry": 0.94, "Vzz_axis": "at 26° to its shortest bond (to O)", "isotope": "49Ti", "quadrupole_coupling_size_MHz": 11.6, "highest_NQR_line_MHz": 2.25}, "O1": {"Vzz_1e21_V_per_m2": -1.37, "asymmetry": 0.49, "isotope": "17O", "quadrupole_coupling_size_MHz": 0.848, "highest_NQR_line_MHz": 0.244}, "O2": {"Vzz_1e21_V_per_m2": 1.59, "asymmetry": 0.62, "isotope": "17O", "quadrupole_coupling_size_MHz": 0.985, "highest_NQR_line_MHz": 0.277}, "O3": {"Vzz_1e21_V_per_m2": -3.42, "asymmetry": 0.62, "isotope": "17O", "quadrupole_coupling_size_MHz": 2.12, "highest_NQR_line_MHz": 0.595}, "O4": {"Vzz_1e21_V_per_m2": 0.82, "asymmetry": 0.71, "isotope": "17O", "quadrupole_coupling_size_MHz": 0.511, "highest_NQR_line_MHz": 0.142}, "O5": {"Vzz_1e21_V_per_m2": -0.46, "asymmetry": 0.42, "isotope": "17O", "quadrupole_coupling_size_MHz": 0.287, "highest_NQR_line_MHz": 0.083}}}, "ground_state": {"method": "r²SCAN", "program": "dft", "energy_above_hull_meV_per_atom": 9, "magnetic_order": "none"}, "notes_on_the_results": {"notes": ["Where the asymmetry is near 1, Vzz's sign and axis say little."]}, "run_times": {"this_property": ["r²SCAN single point with electric field gradients (28 atoms, 112 k-points): 20 s on 16 vCPUs (Intel Xeon)."]}}